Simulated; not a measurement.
{"formula": "Tl2SrTe2", "space_group": "R-3m", "property": "band gap", "method": {"name": "HSE06, without phonons or spin–orbit coupling, but for the values that name the coupling", "program": "dft", "known_error": "In our tests on 56 compounds of Tl, Pb or Bi, HSE06 without spin–orbit coupling missed the measured gap by 0.5 eV on average, and was usually too wide."}, "notes": ["HSE06's band edges were sought on its k-mesh, at points where the ground state's bands lie at or near their edges, and where its own levels pointed to a narrower gap. So a place that symmetry doesn't fix is usually taken from those bands, and is only rough.", "The change that spin–orbit coupling makes to the gap is from HSE06 made self-consistent with it.", "In our tests on 16 gaps under 4 eV, HSE06 with the coupling was 0.2 eV narrower than measured on average, and it can be 1 eV narrower in an ionic crystal.", "Coordinates of k are in the reciprocal axes of the conventional cell."], "values": {"band_gap_eV": 1.49, "gap_type": "indirect", "valence_top_at": "Γ", "conduction_bottom_at": "near k = (0.42, 0, 1)", "least_direct_gap_eV": 1.97, "least_direct_gap_at": "Γ", "band_gap_with_spin_orbit_eV": 1.28, "least_direct_gap_with_spin_orbit_eV": 1.41}, "structure": {"cell": {"a": 4.721, "c": 27.992}, "sites": [["Tl", "6c", 0, 0, 0.2033], ["Sr", "3a", 0, 0, 0], ["Te", "6c", 0, 0, 0.402]], "relaxed_in": "r²SCAN+rVV10", "starting_structure": "a calculated one from the Alexandria database"}, "ground_state": {"method": "r²SCAN+rVV10", "program": "dft", "energy_above_hull_meV_per_atom": 27, "band_gap_eV": 1.32, "band_gap_with_spin_orbit_eV": 1.12, "magnetic_order": "none"}, "run_times": {"this_property": ["HSE06 single point with band energies, 2 runs (5 atoms): 4 s (25 k-points, bands at 1 k-point) and 17 s (100 k-points, bands at 4 k-points) on 16 vCPUs (AMD EPYC).", "HSE06+SOC single point with band energies (5 atoms, 25 k-points, bands at 1 k-point): 23 s on 16 vCPUs (Intel Xeon 6975P-C).", "Together these used 12 vCPU-minutes."]}}